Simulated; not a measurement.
{"formula": "RhPTe", "space_group": "P2_13", "property": "band gap under pressure", "method": {"name": "r²SCAN, from cells of slightly less and more volume with the shape and atoms relaxed, at 0 K", "program": "dft", "known_error": "In our tests of r²SCAN on nine mostly stiff crystals without moments, the gap's dE/d ln V was on average 1.0 eV from the measured one and its dE/dP 7 meV per GPa, though a soft crystal's error per GPa can be many times that."}, "notes": ["The slopes leave out spin–orbit coupling, which can change them."], "caution": "Some of these results are doubtful; see the notes after them.", "structure": {"cell": {"a": 6.065}, "sites": [["Rh", "4a", 0.0192, 0.0192, 0.0192], ["P", "4a", 0.6185, 0.6185, 0.6185], ["Te", "4a", 0.3796, 0.3796, 0.3796]], "relaxed_in": "r²SCAN", "starting_structure": "a calculated one from the Alexandria database"}, "values": {"gap_slope_with_pressure_meV_per_GPa": 3.5, "gap_slope_with_log_volume_eV": -0.5, "least_direct_gap_slope_with_log_volume_eV": -0.72, "hydrostatic_bulk_modulus_GPa": 141}, "ground_state": {"method": "r²SCAN", "program": "dft", "energy_above_hull_meV_per_atom": 27, "band_gap_eV": 0.89, "band_gap_with_spin_orbit_eV": 0.8, "magnetic_order": "none"}, "notes_on_the_results": {"notes": ["With 2% less and more volume (steps of 0.02 in ln V), and the shape and atoms relaxed, the pressure changes by +2.97 and −2.69 GPa, which is a bulk modulus of 141 GPa.", "The r²SCAN gap changes by +7 meV when squeezed and by −13 meV when stretched, so dE/d ln V is −0.50 eV and dE/dP is 3.5 meV per GPa. The two sides differ, so that slope is rough.", "The least direct gap changes by +13 meV when squeezed and by −15 meV when stretched, so its dE/d ln V is −0.72 eV and its dE/dP is 5.1 meV per GPa.", "A slope of under 1 eV in the volume is within the method's error, so even its sign is unsure.", "The remaining notes are on the crystal's structure and ground state.", "The crystal lies 27 meV per atom above another structure of this formula, one from Alexandria in space group Pbca.", "Without spin–orbit coupling, a narrow gap in r²SCAN of a compound of Sb, Te, Hg or Tl can be too wide as well as too narrow."]}, "run_times": {"this_property": ["r²SCAN relaxation in a fixed cell, 3 runs (12 atoms, 250 k-points, 3 steps): 10 to 18 s each on 16 vCPUs (Intel Xeon), summing to 45 s.", "r²SCAN single point with band energies, 3 runs (12 atoms, 5×5×5 k-mesh, bands at 35 k-points): 19 to 21 s each on 4 vCPUs (Intel Xeon), summing to 61 s.", "Together these used 16 vCPU-minutes."]}}